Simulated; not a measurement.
{"material": "amorphous SiO₂/largely crystalline HfO₂ with an oxide layer of 75% In and 25% Sr", "family": "dipole layers between amorphous silica and largely crystalline hafnia", "design": {"dopant": "In", "codopant": "Sr", "share": 25}, "added_cations_1e14_per_cm2": {"In": 5.44, "Sr": 1.81}, "method": "Learned potentials made this structure. NEP89 quenched the two films, and PET-MAD relaxed them, and then, with every mass set to 25 u, melted the middle of the stack at 5000 K, held it at 3200 K for 4.5 ps, cooled it to 1400 K in 9 ps and then to 100 K, and relaxed it. r²SCAN at 500 eV (PAW, Γ point, dipole correction) then relaxed it for up to 12 steps, towards 0.12 eV/Å. Atoms tagged 0 stayed where the potentials put them, and those tagged 2 moved as one body. The undoped stacks' and crystalline oxides' values were calculated beforehand in the DFT code, with the same PAW files. A threshold shift is the vacuum step of a blank, which is the same stack with a layer of HfO₂, less this stack's.", "check_against_measurements": "This method missed its check: for six elements, differences between mean shifts were 0.32 V off, where 0.25 was allowed and predicting no change gives 0.44. That supports a large change's direction, and not its size. The other quantities are unchecked. No measured shift was compared for In. Measured with Sr alone, in other stacks: the most negative of five caps of unknown dose (Kirsch et al., Applied Physics Letters, 2008), whose shifts were 0.25 to 0.6 V in size (Sivasubramani et al., VLSI Symposium 2007).", "limits": "There is no silicon channel, gate metal or fixed charge, and the layer was put at the interface by hand. The potentials have no explicit long-range electrostatics. PET-MAD's energies favour large dipoles more than r²SCAN's do, so it probably exaggerates differences between layers. The slab's free faces can set its gap. The melt's height is fixed by an assumed volume for each oxide, which the added thickness mostly repeats.", "note": "This is one small glass. Its step scatters from glass to glass by 0.6 to 1.2 V, depending on the layer, so only the mean of many is a prediction. A state's shares are as the DFT code divides it among the atoms, and another division would give other shares.", "zero_of_the_shifts": "The blank only adds HfO₂ to HfO₂, which should shift nothing, yet its vacuum step lies 0.26 ± 0.05 V from that of the stack with no layer, for an unknown cause. So the zero of these shifts is unsure by about that much, and those from the blank were mostly more negative than the measured ones.", "threshold_shift_of_all_cells_V": {"mean": -0.549, "standard_error": 0.076, "cells": 127, "mean_from_the_stack_with_no_layer": -0.278}, "r2SCAN": {"vacuum_step_hafnia_less_silica_eV": -0.572, "slab_gap_eV": 2.713, "highest_filled_state_shares": {"Si": 0.0, "O": 0.94, "Hf": 0.01, "Sr": 0.02, "In": 0.02}, "lowest_empty_state_shares": {"Si": 0.02, "O": 0.56, "Hf": 0.04, "Sr": 0.01, "In": 0.36}, "threshold_shift_V": -1.223, "largest_force_left_eV_per_angstrom": 0.105, "dopants": {"In": {"effective_coordination_number": 4.31, "oxygen_bond_angstrom": 2.107, "share_of_its_oxygens_on_Si": 0.05, "share_of_its_oxygens_on_Hf": 0.74}, "Sr": {"effective_coordination_number": 4.43, "oxygen_bond_angstrom": 2.483, "share_of_its_oxygens_on_Si": 0.25, "share_of_its_oxygens_on_Hf": 0.5}}, "Si_O_Si_bridges": 47, "oxygens_on_one_Si": 2, "O_O_bonds": 0}, "structure_from_the_learned_potentials": {"cell_angstrom": [10.5, 10.5, 29.0], "elements": "Si O O Si O O Si O O O O O O O O O O O Si Si O Si O O O O Si Si O O Si O O Si Si O Si O Si Si O O O O Si Si O O O O O O O Si Si O O O Si Si Si O O Si O O O Si O O O Si O O O O Hf O O O O Hf O O O O Hf O O O O O O Hf O Hf O O Hf O O O O Hf Hf Hf Hf Hf O Hf Hf Hf Hf O Hf Hf Hf O Hf O O O O Hf O Hf O O O O O O O O O O Hf O O Hf O Hf O O Sr In O In O In O In O O O In In O O O O O Sr", "tags": "0010011010001101100100001001101110110010011110000110110111001001011101011112112111121122221212222122122211212111212211221112211122121222112221121111111111111111111", "positions_angstrom": [[9.808, 4.388, 5.997], [6.827, 3.411, 7.791], [9.667, 6.635, 12.036], [0.954, 9.727, 6.445], [6.502, 7.398, 5.449], [4.968, 6.82, 9.885], [3.044, 4.527, 9.189], [2.878, 5.903, 8.353], [8.545, 7.596, 9.79], [0.759, 0.532, 5.459], [5.803, 4.938, 6.001], [9.678, 7.114, 7.453], [5.704, 5.424, 12.323], [4.384, 1.067, 11.592], [9.866, 4.404, 7.612], [3.01, 8.286, 9.311], [9.712, 1.301, 11.919], [4.779, 7.23, 7.286], [6.358, 0.833, 6.433], [8.701, 0.236, 11.176], [8.28, 4.0, 5.603], [10.03, 7.358, 5.89], [0.396, 3.266, 5.505], [7.738, 0.859, 7.332], [6.156, 4.582, 10.027], [0.888, 8.255, 5.764], [6.811, 3.658, 6.195], [9.638, 7.91, 10.969], [2.42, 9.925, 11.276], [4.859, 0.7, 7.149], [0.036, 4.055, 9.014], [2.646, 7.47, 12.01], [6.204, 2.827, 12.371], [3.263, 0.778, 7.583], [5.815, 3.394, 9.017], [3.565, 4.818, 10.74], [3.914, 7.117, 8.629], [10.159, 9.804, 7.467], [5.935, 1.59, 11.356], [6.037, 6.415, 6.644], [4.265, 3.652, 8.61], [0.493, 5.762, 17.915], [6.005, 1.999, 9.796], [1.637, 3.808, 9.011], [5.08, 5.504, 10.816], [0.844, 1.93, 6.31], [7.196, 6.24, 7.803], [6.655, 10.052, 5.452], [10.175, 5.834, 5.323], [1.781, 1.94, 11.296], [10.139, 5.308, 9.962], [2.39, 1.992, 6.873], [0.611, 8.191, 10.388], [2.938, 0.876, 10.794], [7.415, 8.677, 5.846], [9.073, 9.245, 11.712], [10.059, 2.777, 9.898], [3.168, 0.955, 9.199], [9.21, 0.554, 7.978], [8.287, 7.394, 8.221], [0.22, 2.441, 11.35], [6.299, 2.237, 5.588], [8.869, 8.301, 5.202], [2.202, 8.346, 10.77], [10.222, 1.77, 7.509], [8.168, 4.516, 11.652], [7.129, 0.504, 11.56], [6.894, 4.289, 12.636], [7.6, 8.695, 7.488], [8.961, 0.319, 9.567], [2.43, 9.941, 7.113], [9.657, 5.091, 11.496], [6.273, 2.736, 19.748], [6.298, 0.245, 20.174], [8.045, 2.746, 17.953], [6.271, 9.052, 23.787], [6.307, 4.075, 18.228], [0.318, 6.398, 14.825], [2.773, 9.055, 23.789], [9.741, 2.708, 19.78], [7.99, 5.392, 18.132], [10.046, 9.57, 18.48], [7.619, 7.252, 15.271], [4.517, 6.65, 21.785], [2.654, 2.972, 20.089], [6.139, 9.062, 16.577], [4.516, 2.652, 23.361], [9.769, 6.614, 23.746], [1.019, 9.374, 21.976], [2.769, 3.8, 23.798], [9.404, 4.0, 16.132], [6.267, 1.359, 23.732], [9.546, 7.941, 19.631], [2.77, 10.489, 22.255], [1.012, 1.404, 21.776], [6.271, 10.49, 22.259], [4.515, 1.399, 21.775], [0.155, 3.915, 12.144], [9.771, 10.494, 22.262], [9.771, 9.057, 23.794], [9.763, 5.404, 20.133], [4.52, 9.372, 21.97], [8.02, 1.403, 21.78], [4.521, 7.906, 23.365], [1.125, 1.761, 19.672], [8.023, 1.488, 19.622], [1.017, 2.652, 23.366], [2.594, 4.496, 17.551], [6.264, 3.801, 23.788], [0.842, 6.754, 19.642], [7.992, 6.636, 19.708], [9.716, 4.073, 18.231], [8.022, 7.906, 23.366], [1.272, 8.298, 18.438], [6.268, 5.24, 22.265], [2.768, 5.241, 22.271], [4.658, 6.835, 19.467], [8.042, 10.399, 18.204], [1.02, 7.908, 23.371], [9.767, 1.361, 23.736], [1.069, 3.22, 18.026], [2.789, 0.414, 20.156], [4.164, 8.574, 18.562], [9.769, 5.244, 22.272], [8.023, 6.652, 21.784], [0.991, 7.366, 16.427], [9.784, 0.233, 20.157], [4.573, 0.746, 18.076], [8.02, 4.126, 21.979], [8.024, 9.375, 21.973], [2.784, 5.957, 19.73], [2.77, 6.613, 23.742], [9.738, 8.638, 16.698], [2.765, 1.359, 23.727], [1.019, 4.127, 21.984], [6.273, 6.61, 23.736], [5.935, 9.678, 18.477], [3.591, 0.463, 15.567], [4.515, 4.123, 21.974], [8.018, 2.654, 23.366], [9.767, 3.803, 23.798], [4.291, 1.905, 19.776], [6.102, 3.245, 16.321], [1.015, 6.655, 21.788], [3.42, 9.242, 13.816], [5.612, 7.08, 15.965], [7.501, 4.337, 14.126], [2.831, 9.969, 17.34], [6.208, 5.46, 20.118], [8.911, 5.696, 15.036], [5.24, 5.945, 17.734], [8.037, 9.339, 15.744], [4.285, 3.473, 18.22], [6.499, 7.973, 19.476], [2.633, 6.217, 16.569], [7.972, 2.541, 15.689], [4.343, 2.181, 16.212], [3.002, 3.719, 15.79], [2.038, 8.842, 15.755], [4.389, 7.199, 14.439], [8.094, 0.691, 14.944], [1.032, 0.422, 18.077], [2.693, 5.626, 14.0]]}, "structure_after_r2SCAN": {"cell_angstrom": [10.5, 10.5, 29.0], "elements": "Si O O Si O O Si O O O O O O O O O O O Si Si O Si O O O O Si Si O O Si O O Si Si O Si O Si Si O O O O Si Si O O O O O O O Si Si O O O Si Si Si O O Si O O O Si O O O Si O O O O Hf O O O O Hf O O O O Hf O O O O O O Hf O Hf O O Hf O O O O Hf Hf Hf Hf Hf O Hf Hf Hf Hf O Hf Hf Hf O Hf O O O O Hf O Hf O O O O O O O O O O Hf O O Hf O Hf O O Sr In O In O In O In O O O In In O O O O O Sr", "tags": "0010011010001101100100001001101110110010011110000110110111001001011101011112112111121122221212222122122211212111212211221112211122121222112221121111111111111111111", "positions_angstrom": [[9.808, 4.388, 5.997], [6.827, 3.411, 7.791], [9.674, 6.671, 11.991], [0.954, 9.727, 6.445], [6.502, 7.398, 5.449], [4.953, 6.852, 9.886], [3.039, 4.524, 9.179], [2.878, 5.903, 8.353], [8.518, 7.604, 9.786], [0.759, 0.532, 5.459], [5.803, 4.938, 6.001], [9.678, 7.114, 7.453], [5.709, 5.486, 12.281], [4.373, 1.103, 11.583], [9.866, 4.404, 7.612], [2.994, 8.304, 9.253], [9.717, 1.321, 11.909], [4.779, 7.23, 7.286], [6.358, 0.833, 6.433], [8.696, 0.265, 11.175], [8.28, 4.0, 5.603], [10.03, 7.358, 5.89], [0.396, 3.266, 5.505], [7.738, 0.859, 7.332], [6.136, 4.613, 10.002], [0.888, 8.255, 5.764], [6.811, 3.658, 6.195], [9.623, 7.949, 10.946], [2.399, 9.955, 11.209], [4.859, 0.7, 7.149], [0.051, 4.066, 9.008], [2.556, 7.47, 11.903], [6.196, 2.889, 12.321], [3.263, 0.778, 7.583], [5.814, 3.406, 9.015], [3.556, 4.824, 10.723], [3.914, 7.117, 8.629], [10.159, 9.804, 7.467], [5.931, 1.622, 11.349], [6.037, 6.415, 6.644], [4.265, 3.652, 8.61], [0.34, 6.053, 17.743], [6.001, 2.012, 9.784], [1.645, 3.792, 8.971], [5.059, 5.53, 10.801], [0.844, 1.93, 6.31], [7.196, 6.24, 7.803], [6.655, 10.052, 5.452], [10.175, 5.834, 5.323], [1.779, 1.974, 11.278], [10.198, 5.333, 9.947], [2.39, 1.992, 6.873], [0.561, 8.277, 10.301], [2.931, 0.911, 10.777], [7.415, 8.677, 5.846], [9.053, 9.271, 11.706], [10.056, 2.8, 9.891], [3.177, 0.983, 9.188], [9.21, 0.554, 7.978], [8.287, 7.394, 8.221], [0.215, 2.471, 11.35], [6.299, 2.237, 5.588], [8.869, 8.301, 5.202], [2.154, 8.383, 10.69], [10.222, 1.77, 7.509], [8.169, 4.557, 11.561], [7.125, 0.539, 11.548], [6.896, 4.354, 12.561], [7.6, 8.695, 7.488], [8.959, 0.334, 9.564], [2.43, 9.941, 7.113], [9.665, 5.125, 11.466], [6.111, 3.03, 19.576], [6.113, 0.53, 19.964], [7.881, 3.035, 17.788], [6.089, 9.354, 23.587], [6.143, 4.359, 18.053], [0.167, 6.641, 14.687], [2.59, 9.356, 23.589], [9.561, 2.999, 19.621], [7.824, 5.7, 17.909], [9.853, 9.858, 18.275], [7.442, 7.47, 15.065], [4.335, 6.951, 21.584], [2.482, 3.258, 19.893], [5.962, 9.317, 16.359], [4.334, 2.953, 23.161], [9.587, 6.915, 23.546], [0.837, 9.676, 21.775], [2.587, 4.102, 23.598], [9.309, 4.221, 16.007], [6.085, 1.66, 23.531], [9.368, 8.232, 19.424], [2.588, 10.791, 22.055], [0.829, 1.705, 21.576], [6.089, 10.791, 22.058], [4.333, 1.7, 21.575], [0.143, 3.943, 12.13], [9.588, 10.795, 22.061], [9.589, 9.358, 23.593], [9.58, 5.704, 19.934], [4.338, 9.674, 21.77], [7.838, 1.704, 21.579], [4.339, 8.207, 23.165], [0.946, 2.046, 19.475], [7.846, 1.769, 19.436], [0.835, 2.953, 23.166], [2.432, 4.778, 17.427], [6.082, 4.102, 23.588], [0.663, 7.06, 19.457], [7.816, 6.929, 19.508], [9.56, 4.36, 18.083], [7.84, 8.207, 23.166], [1.101, 8.601, 18.262], [6.085, 5.542, 22.064], [2.586, 5.542, 22.071], [4.49, 7.13, 19.28], [7.86, 10.688, 17.994], [0.838, 8.209, 23.17], [9.585, 1.662, 23.536], [0.897, 3.505, 17.873], [2.611, 0.7, 19.924], [3.999, 8.859, 18.369], [9.587, 5.545, 22.072], [7.84, 6.953, 21.583], [0.846, 7.634, 16.262], [9.607, 0.517, 19.95], [4.423, 1.045, 17.876], [7.838, 4.427, 21.778], [7.841, 9.676, 21.773], [2.611, 6.25, 19.524], [2.588, 6.914, 23.542], [9.56, 8.879, 16.509], [2.583, 1.66, 23.526], [0.836, 4.428, 21.783], [6.09, 6.911, 23.536], [5.771, 9.963, 18.26], [3.402, 0.735, 15.395], [4.333, 4.424, 21.773], [7.835, 2.956, 23.165], [9.585, 4.104, 23.598], [4.129, 2.2, 19.588], [5.949, 3.492, 16.154], [0.833, 6.956, 21.588], [3.332, 9.473, 13.723], [5.438, 7.317, 15.802], [7.498, 4.453, 14.035], [2.645, 10.256, 17.191], [6.048, 5.756, 19.92], [8.77, 5.935, 14.984], [5.063, 6.217, 17.563], [7.868, 9.554, 15.532], [4.138, 3.77, 18.066], [6.335, 8.262, 19.245], [2.486, 6.477, 16.402], [7.844, 2.775, 15.557], [4.188, 2.436, 16.044], [2.833, 3.964, 15.679], [1.914, 9.091, 15.593], [4.271, 7.408, 14.235], [7.894, 0.929, 14.779], [0.825, 0.716, 17.859], [2.553, 5.818, 13.913]]}, "run_times": ["melt and quench of 2 cells with the learned potential PET-MAD, 64 runs (163 atoms): 2,027 to 4,912 s each on 4 vCPUs (AMD EPYC, Intel Xeon).", "r²SCAN relaxation, 127 runs (163 atoms): 136 to 1,043 s each on 16 vCPUs (AMD EPYC, Intel Xeon).", "HSE06 single point, 4 runs (163 atoms): 420 to 833 s each on 16 vCPUs (AMD EPYC, Intel Xeon)."]}